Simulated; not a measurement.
{"formula": "Cs3NdCr3O12", "space_group": "C2/c", "property": "electric field gradients and quadrupole couplings", "method": {"name": "r²SCAN", "program": "our DFT code", "known_error": "In our tests on 74 crystals, 83 quadrupole couplings of various elements lay typically 10% from the measured ones, and within 25% four times in five, though small ones can be far off."}, "notes": ["The gradients are for atoms at rest. Vzz is the tensor's principal value of largest size. A coupling is the size of eQVzz/h, for the isotope's tabulated quadrupole moment Q (Stone, IAEA, INDC(NDS)-0833, 2021). A site's number counts its element's sites in the structure's order.", "Any hyperfine field from the 4f moments of Nd is left out.", "The remaining notes are on the crystal's structure and ground state.", "Nd is calculated as trivalent, with its 4f electrons held in the core, so their moment and levels are left out. Its PAW file is pslibrary's, regenerated with an added f projector that was set by agreement with VASP.", "The gap in r²SCAN is usually too narrow, but the 4f levels that are left out, above all Pr's and Tb's, can really lie inside a wide gap, and make the real one narrower still."], "caution": "Some of these results are doubtful; see the notes after them.", "structure": {"cell": {"a": 28.011, "b": 10.401, "c": 10.458, "beta": 107.3}, "sites": [["Cs", "4c", 0.25, 0.25, 0], ["Cs", "4e", 0, 0.587, 0.25], ["Cs", "8f", 0.0546, 0.0786, 0.1478], ["Cs", "8f", 0.1539, 0.4521, 0.2319], ["Nd", "8f", 0.1714, 0.1319, 0.5741], ["Cr", "8f", 0.078, 0.303, 0.4395], ["Cr", "8f", 0.1179, 0.18, 0.8871], ["Cr", "8f", 0.229, 0.103, 0.3539], ["O", "8f", 0.0418, 0.3735, 0.5114], ["O", "8f", 0.0589, 0.1518, 0.8589], ["O", "8f", 0.0623, 0.3391, 0.2813], ["O", "8f", 0.0789, 0.1434, 0.457], ["O", "8f", 0.1302, 0.3298, 0.9257], ["O", "8f", 0.1347, 0.1443, 0.7517], ["O", "8f", 0.1376, 0.3438, 0.5118], ["O", "8f", 0.1506, 0.0882, 0.0145], ["O", "8f", 0.1719, 0.1548, 0.3342], ["O", "8f", 0.2296, 0.0279, 0.7677], ["O", "8f", 0.2366, 0.287, 0.6892], ["O", "8f", 0.2497, 0.0692, 0.5138]], "relaxed_in": "r²SCAN", "starting_structure": "a measured one from the Crystallography Open Database"}, "values": {"sites": {"Cs1": {"Vzz_1e21_V_per_m2": 4.52, "asymmetry": 0.06, "isotope": "133Cs", "quadrupole_coupling_size_MHz": 0.375, "highest_NQR_line_MHz": 0.08}, "Cs2": {"Vzz_1e21_V_per_m2": 8.02, "asymmetry": 0.27, "isotope": "133Cs", "quadrupole_coupling_size_MHz": 0.665, "highest_NQR_line_MHz": 0.141}, "Cs3": {"Vzz_1e21_V_per_m2": 7.27, "asymmetry": 0.08, "isotope": "133Cs", "quadrupole_coupling_size_MHz": 0.603, "highest_NQR_line_MHz": 0.129}, "Cs4": {"Vzz_1e21_V_per_m2": -6.09, "asymmetry": 0.95, "isotope": "133Cs", "quadrupole_coupling_size_MHz": 0.505, "highest_NQR_line_MHz": 0.098}, "Nd": {"Vzz_1e21_V_per_m2": null}, "Cr1": {"Vzz_1e21_V_per_m2": 3.49, "asymmetry": 0.7, "isotope": "53Cr", "quadrupole_coupling_size_MHz": 12.7, "highest_NQR_line_MHz": 6.83}, "Cr2": {"Vzz_1e21_V_per_m2": -1.12, "asymmetry": 0.78, "isotope": "53Cr", "quadrupole_coupling_size_MHz": 4.07, "highest_NQR_line_MHz": 2.23}, "Cr3": {"Vzz_1e21_V_per_m2": 2.83, "asymmetry": 0.35, "isotope": "53Cr", "quadrupole_coupling_size_MHz": 10.3, "highest_NQR_line_MHz": 5.25}, "O1": {"Vzz_1e21_V_per_m2": -2.34, "asymmetry": 0.8, "Vzz_axis": "at 85° to its shortest bond (to Cr)", "isotope": "17O", "quadrupole_coupling_size_MHz": 1.45, "highest_NQR_line_MHz": 0.395}, "O2": {"Vzz_1e21_V_per_m2": 2.65, "asymmetry": 0.99, "isotope": "17O", "quadrupole_coupling_size_MHz": 1.64, "highest_NQR_line_MHz": 0.435}, "O3": {"Vzz_1e21_V_per_m2": -3.25, "asymmetry": 0.72, "Vzz_axis": "at 83° to its shortest bond (to Cr)", "isotope": "17O", "quadrupole_coupling_size_MHz": 2.01, "highest_NQR_line_MHz": 0.557}, "O4": {"Vzz_1e21_V_per_m2": -3.83, "asymmetry": 0.76, "Vzz_axis": "at 86° to its shortest bond (to Cr)", "isotope": "17O", "quadrupole_coupling_size_MHz": 2.37, "highest_NQR_line_MHz": 0.652}, "O5": {"Vzz_1e21_V_per_m2": 2.68, "asymmetry": 0.77, "Vzz_axis": "towards a neighbouring Cr", "isotope": "17O", "quadrupole_coupling_size_MHz": 1.66, "highest_NQR_line_MHz": 0.456}, "O6": {"Vzz_1e21_V_per_m2": 4.01, "asymmetry": 0.29, "Vzz_axis": "towards a neighbouring Cr", "isotope": "17O", "quadrupole_coupling_size_MHz": 2.48, "highest_NQR_line_MHz": 0.733}, "O7": {"Vzz_1e21_V_per_m2": -3.55, "asymmetry": 0.98, "isotope": "17O", "quadrupole_coupling_size_MHz": 2.2, "highest_NQR_line_MHz": 0.582}, "O8": {"Vzz_1e21_V_per_m2": 4.04, "asymmetry": 0.45, "Vzz_axis": "towards a neighbouring Cr", "isotope": "17O", "quadrupole_coupling_size_MHz": 2.5, "highest_NQR_line_MHz": 0.724}, "O9": {"Vzz_1e21_V_per_m2": 2.99, "asymmetry": 0.46, "Vzz_axis": "towards a neighbouring Cr", "isotope": "17O", "quadrupole_coupling_size_MHz": 1.85, "highest_NQR_line_MHz": 0.534}, "O10": {"Vzz_1e21_V_per_m2": 3.45, "asymmetry": 0.33, "Vzz_axis": "towards a neighbouring Cr", "isotope": "17O", "quadrupole_coupling_size_MHz": 2.14, "highest_NQR_line_MHz": 0.627}, "O11": {"Vzz_1e21_V_per_m2": 3.65, "asymmetry": 0.2, "Vzz_axis": "towards a neighbouring Cr", "isotope": "17O", "quadrupole_coupling_size_MHz": 2.26, "highest_NQR_line_MHz": 0.672}, "O12": {"Vzz_1e21_V_per_m2": 2.79, "asymmetry": 0.43, "Vzz_axis": "towards a neighbouring Cr", "isotope": "17O", "quadrupole_coupling_size_MHz": 1.73, "highest_NQR_line_MHz": 0.501}}}, "ground_state": {"method": "r²SCAN", "program": "our DFT code", "energy_above_hull_meV_per_atom": 0, "magnetic_order_without_4f_moments": "none"}, "notes_on_the_results": {"notes": ["In 10²¹ V/m², Vzz comes out as +6.4 (asymmetry 0.58) at Nd. That isn't given as a value, since the 4f electrons are frozen as a round shell, which leaves out their own gradient.", "By Löwdin's projections, O4's p orbital along the axis of Vzz holds 1.66 electrons, and the two across it 1.55 each on average; O6's p orbital along the axis of Vzz holds 1.51 electrons, and the two across it 1.64 each on average; O8's p orbital along the axis of Vzz holds 1.52 electrons, and the two across it 1.64 each on average. These counts move charge from anions to cations, so they compare only between sites with like neighbours, and to about 0.03 electron. In our tests an imbalance of under 0.2 electron followed the gradient poorly.", "Where the asymmetry is near 1, Vzz's sign and axis say little."]}, "run_times": {"this_property": ["Our DFT code, r²SCAN single point with electric field gradients (76 atoms, 32 k-points): 67 s on 16 vCPUs (AMD EPYC).", "Our DFT code, r²SCAN single point (76 atoms, 32 k-points): 92 s on 16 vCPUs (AMD EPYC).", "Together these used 42 vCPU-minutes."]}}